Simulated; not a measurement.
{"formula": "Zr4MnFe3", "space_group": "P4/mmm", "property": "magnetic ordering temperature, exchange couplings and magnons", "method": {"name": "r²SCAN linear response, with a classical Monte Carlo", "program": "The DFT code and UppASD 6.0.2"}, "notes": ["The spins are turned slightly, with all the electrons free to relax, and the energy is mapped on E = −Σ J e·e over pairs of unit vectors, so a positive J favours parallel spins.", "The model leaves out anisotropy, which can hold a collinear order against a small gain.", "The Curie–Weiss temperature is much rougher than an ordering temperature, and can have the wrong sign where couplings compete.", "A coupling's neighbours are the number of such pairs that an atom of its first site has, on average.", "An element's sites are numbered as they come in the structure.", "The remaining notes are on the crystal's structure and ground state.", "r²SCAN puts the magnetic metals Cr, Fe and Co too low in energy beside many of their compounds, so one that has been made can seem unstable, most of all where that element is among its competing phases.", "r²SCAN can give a metal moments that are too large, or that the real one lacks, and can choose the wrong order."], "caution": "Some of these results are doubtful; see the notes after them.", "structure": {"cell": {"a": 3.231, "c": 13.125}, "sites": [["Zr", "2g", 0, 0, 0.1371], ["Zr", "2g", 0, 0, 0.3785], ["Mn", "1c", 0.5, 0.5, 0], ["Fe", "1d", 0.5, 0.5, 0.5], ["Fe", "2h", 0.5, 0.5, 0.2527]], "relaxed_in": "r²SCAN", "starting_structure": "a guess, made by putting other elements into a known structure and scaling its cell"}, "values": {"curie_temperature_K": null, "mean_field_temperature_K": null, "curie_weiss_temperature_K": 815, "model_keeps_the_order": false, "magnon_bandwidth_meV": null, "mean_spins_with_what_they_induce_μB": {"Mn": 2.76, "Fe1": 1.65, "Fe2": 1.6}, "chief_couplings": [{"pair": "Mn–Mn", "distance_Å": 3.23, "neighbours": 4, "J_meV": 34.7}, {"pair": "Fe1–Fe1", "distance_Å": 3.23, "neighbours": 4, "J_meV": 34.9}, {"pair": "Fe2–Fe2", "distance_Å": 3.23, "neighbours": 4, "J_meV": 34.1}, {"pair": "Fe1–Fe2", "distance_Å": 3.25, "neighbours": 2, "J_meV": 30.1}, {"pair": "Fe1–Fe2", "distance_Å": 5.6, "neighbours": 8, "J_meV": -6.5}, {"pair": "Mn–Fe2", "distance_Å": 3.32, "neighbours": 2, "J_meV": 40.5}, {"pair": "Mn–Fe1", "distance_Å": 6.56, "neighbours": 2, "J_meV": 13.3}]}, "ground_state": {"method": "r²SCAN", "program": "dft", "energy_above_hull_meV_per_atom": 120, "magnetic_order": "ferrimagnetic"}, "notes_on_the_results": {"notes": ["In this calculation it is a metal. The moments on Zr1 (0.79 μB) and Zr2 (0.82 μB) count as induced, and not as spins. Induced moments are by Hirshfeld's partitioning. The spins of Fe1 and Fe2 are given the atoms' own moments, by Hirshfeld's partitioning, since the DFT code's figure for the moment that turns with each is much smaller, or of the other sign. The magnons depend on that choice, and are rough.", "All of one atom's couplings add up to: Mn +232, Fe1 +211, Fe2 +190 meV. The model fades them out between 12 and 24 Å, and each sum is of the faded ones, though the chief couplings are given whole. Couplings that aren't listed change these sums markedly.", "Cooled in UppASD, the model ends in a spiral or canted state, 7.0 meV per spin below this order. That gain is 6.4% of the cooled state's energy. In that state the Fe1–Fe2 pairs at 3.25 Å that are parallel in this order have a mean cosine of −0.92, and the Mn–Fe2 pairs at 3.32 Å that are parallel in this order have a mean cosine of −0.72.", "In a classical Monte Carlo (UppASD) the cooled state orders at 643 K, against 889 K in mean field. Since that state isn't the collinear order that was calculated, neither of its temperatures is given as a value. Couplings from small turns may not hold so far from the calculated order, so they suggest only that turning some spins would lower it.", "The response is on a k-mesh of 648 points, with a smearing of 0.1 eV.", "A metal's distant couplings converge slowly. In our test on 142 metals of up to 16 atoms, by the force theorem, a k-mesh 1.5 times as fine, with the couplings faded out by 36 Å, changed the mean-field temperature by a median 1%. It changed those stiffnesses and magnon speeds that we would give as values by a median 3%, and one in ten by over 14%, and it reversed the order's stability against small turns in 9 of the metals."]}, "run_times": {"this_property": ["r²SCAN single point (8 atoms, 98 k-points, spin-polarised, light settings): 11 s on 4 vCPUs (AMD EPYC).", "r²SCAN single point with exchange couplings (8 atoms, 648 k-points, spin-polarised): 7.3 min on 8 vCPUs (Intel Xeon).", "UppASD, classical Heisenberg Monte Carlo temperature scan with the model's ground state (4 spins and 3,448 couplings per cell, supercells of some thousands of spins): 19 min on 4 vCPUs (AMD EPYC).", "Together these used 2.3 vCPU-hours."]}}